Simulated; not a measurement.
{"fragment": "SiCl2CH2CHCH2", "formula": "SiC3H5Cl2", "face": "NiSi₂(111)", "about": "Part of a network of reactions for the thermal atomic layer deposition of NiSi2 on itself. The slab was cut from the crystal at rev-vdW-DF2's lattice (a = 5.437 Å), and is 10.9 Å thick, with its lowest 50% of atoms held and Si outermost. In rev-vdW-DF2 it had the lowest surface energy of 18 endings of 9 low-index faces that aren't polar, each in its smallest cell, at chemical potentials midway between those of the film's equilibria with its two neighbouring solids. In rev-vdW-DF2's tests of this slab with Cl, CO and an adatom, a finer k-mesh than the energies' moved an energy of adsorption by up to 0.02 eV (2.5%), a wider cell (where the site was the same) by 0.009 eV (1.1%), and more held layers by 0.01 eV (1.2%), where the percentages are of those energies' mean size.", "method": "Plane-wave PAW DFT. rev-vdW-DF2 made the structures and vibrations, from starts that learned potentials proposed, and r²SCAN+rVV10, optB88-vdW and RPBE are single points on those structures. optB88-vdW is close kin to rev-vdW-DF2, so their agreement shows little, and RPBE has no dispersion, so it binds large fragments too weakly. A star marks what is adsorbed. Each fragment is alone in its cell on a clean face, where a film that grows is crowded and rough. Energies are electronic, with no zero-point energy unless they say so. The slab is Ni36Si72, with its lowest 54 atoms held, in a cell of 1.15 nm² by 27.5 Å, with a dipole correction. Its k-mesh is 2×2 shifted for structures and 3×3 shifted for energies, which are extrapolated from a Gaussian smearing of 0.2 eV. Each energy had a search for lower electronic states. rev-vdW-DF2's also tested for a magnet, and the other methods have spin only where it found one. Free molecules and solids were relaxed in rev-vdW-DF2 too, in cells and meshes of their own, and each method has one cutoff for them and the slab. Atoms count as bonded within 1.22 times the sum of their covalent radii plus 0.1 Å, and hollows of different stacking aren't told apart. Wavenumbers are with the slab held still, so by the reduced mass the stretch of a bond to one of its atoms is too low, by up to about half where that atom is much the lighter.", "search": "The learned potential PET-MAD relaxed 112 starts, which were made by docking it at random sites. It then tried 96 changes to the lowest. Another learned potential relaxed 144 more starts. DFT relaxed 2 of the proposed structures.", "known_errors": ["Against 9 binding energies of H, O and small molecules on Ru, Rh and Ir, derived from measurements, the mean absolute error was 0.33 eV (29% of the mean size) in rev-vdW-DF2, 0.49 (43%) in r²SCAN+rVV10, 0.33 (29%) in optB88-vdW and 0.29 (25%) in RPBE. In rev-vdW-DF2, all of them were too strong. RPBE's error is mostly that of NH₃ and two alkanes, which it binds too weakly or not at all. In rev-vdW-DF2, 7 differences between them of over 0.2 eV (0.61 on average) were 25% off, and 100% had the right sign. So rev-vdW-DF2 missed our pass mark (0.2 eV and 25%, with differences under 50% off and 85% right in sign). Trends between faces are barely tested. No measured case had a halogen, a precursor or a large ligand, or was on Mo or a compound.", "A random 75 early fragments were searched again, about three times as hard and from another seed. In rev-vdW-DF2 that found a state over 0.1 eV lower (3% of a mean formation energy) in 6 of them, by at most 0.8 eV. The larger ones among them had had about 50 to 65 starts on PET-MAD, where later ones have 112."], "first_starts_that_became_something_else_on_PET-MAD": {"SiClCH2CHCH2* + Cl*": 9, "CH2CHCH2* + SiCl2*": 3, "cyclo[CH(CH2)CH2SiCl2]*": 1, "cyclo[CH(CH2)CH2SiCl]* + Cl*": 1, "others": 1}, "formation_energy_eV": {"reaction": "3 CH4(g) + SiH4(g) + 2 HCl(g) → SiCl2CH2CHCH2* + 6.5 H2(g)", "rev-vdW-DF2": -0.29, "r²SCAN+rVV10": -0.2, "optB88-vdW": -0.45, "RPBE": 1.48, "range": "1.93 eV, 319% of their mean size (0.25 eV without RPBE)", "signs": "differ, but only by RPBE's"}, "in_rev-vdW-DF2": {"bonded": "C to 1 Si (×2); Si to 1 Si", "bonds_to_the_slab_Å": {"C1–Si(s)": [1.95], "C4–Si(s)": [1.99], "Si9–Si(s)": [2.34]}, "own_bonds_Å": {"C1–C4": 1.57, "C4–C6": 1.54, "C6–Si9": 1.89, "Si9–Cl10": 2.08, "Si9–Cl11": 2.09}, "bader_charge_e": -1.22, "bader_charges_e": {"C1": -0.62, "C4": -0.53, "C6": -0.67, "Si9": 1.98, "Cl10": -0.75, "Cl11": -0.75}, "work_function_eV": {"clean": 4.74, "with_it": 4.75}, "largest_move_of_a_slab_atom_Å": 0.26, "poses_and_their_eV_above_it_on_the_structures_mesh": [["C to 1 Si (×2); Si to 1 Si", 0.0], ["C to 1 Si (×2); Si to 1 Si", 0.06]], "structure_Å": "C1 0.00 0.00 1.81; H2 0.49 -0.70 2.51; H3 0.25 1.01 2.16; C4 -1.56 -0.20 1.86; H5 -1.98 0.70 2.36; C6 -1.98 -1.42 2.71; H7 -3.07 -1.56 2.67; H8 -1.72 -1.25 3.77; Si9 -1.24 -3.10 2.27; Cl10 -2.56 -4.55 2.97; Cl11 0.53 -3.39 3.34; Si(s) 0.91 -0.12 0.09; Si(s) -2.53 -0.13 0.12; Si(s) -0.83 -3.45 -0.02"}, "run_times": ["a search for a fragment's poses with the learned potential PET-MAD (119 atoms): 1,316 s on 16 vCPUs (AMD EPYC).", "relaxations with a learned potential, and not DFT (119 atoms): 16 s on one shared H100.", "rev-vdW-DF2 relaxation of a slab, 3 runs (108 to 119 atoms): 33 to 115 s each on 16 vCPUs (AMD EPYC).", "rev-vdW-DF2 single point on a slab, with a search for lower electronic states, 3 runs (108 to 119 atoms): 26 to 525 s each on 16 vCPUs (AMD EPYC).", "r²SCAN+rVV10 single point on a slab, with a search for lower electronic states, 2 runs (108 to 119 atoms): 128 to 306 s each on 16 vCPUs (AMD EPYC).", "optB88-vdW single point on a slab, with a search for lower electronic states, 2 runs (108 to 119 atoms): 47 to 82 s each on 16 vCPUs (AMD EPYC, Intel Xeon).", "RPBE single point on a slab, with a search for lower electronic states, 2 runs (108 to 119 atoms): 45 to 80 s each on 16 vCPUs (AMD EPYC, Intel Xeon).", "rev-vdW-DF2 force constants of an adsorbate by finite differences in the DFT code, 2 runs (119 atoms): 840 to 982 s each on 16 vCPUs (AMD EPYC)."]}